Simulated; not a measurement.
{"formula": "InTe", "space_group": "R3m", "property": "point defect", "of": {"defect": "F on Te's site", "site": ["Te", "3a", 0, 0, 0.4894]}, "method": {"name": "r²SCAN+rVV10 supercell at one k-point, searched from several starting structures in PBEsol, corrected for its size, and set against HSE06's band edges", "program": "VASP 6.6.1, with our DFT code for the band edges and the permittivity, and pydefect 0.10.1 for the correction"}, "notes": ["Charges from +1 to −3 were calculated, in a supercell of 48 atoms whose images lie 12.6 Å apart. There, at one mean-value k-point, away from Γ, VASP relaxed 21 defect structures with PBEsol, and then, with r²SCAN+rVV10, the best at each charge that the defect held. A relaxation stops, often at its first step in the second functional, once it is predicted to gain under 4 meV more in the first or 8 meV in the second, and that gain is counted. One that runs out of steps may have up to 50 meV left. The size correction (after Kumagai and Oba) uses a static permittivity of 8.7 to 11.7 by axis. Of two sites it is on the one that is lowest at a charge of +1, by 0.01 eV in PBEsol. Its other charges were started only there, and on another site its levels may differ.", "F₂ is taken as no richer than at 1000 K and 1 bar, and all else is at 0 K.", "The remaining notes are on the crystal's structure and ground state.", "Without spin–orbit coupling, a narrow gap in r²SCAN+rVV10 of a compound of Sb, Te, Hg or Tl can be too wide as well as too narrow."], "caution": "Some of these results are doubtful; see the notes after them.", "values": {"host_band_gap_eV": 1.02, "stable_charges": [1, -1], "transition_levels": [{"charges": "+1/-1", "above_valence_band_eV": 0.26, "below_conduction_band_eV": 0.75}], "formation_energy_with_fermi_level_at_valence_band_top_eV": {"+1": 1.12, "0": 1.54, "-1": 1.64, "-2": 2.93, "-3": 4.12}, "formation_energy_with_fermi_level_in_mid_gap_eV": 1.13, "growth_for_these_energies": {"favours_the_defect": "most", "chemical_potentials_from_elements_at_0_K_eV": {"F": -3.78, "Te": -0.87}, "in_equilibrium_with": ["solid In₄Te₃ from the Materials Project", "solid InF₂ from Alexandria"]}, "capture_of_a_carrier": {"charge_before": 1, "captures": "electron", "zero_phonon_line_eV": 0.59, "relaxation_energy_eV": 0.28, "mean_phonon_energy_meV": 11, "huang_rhys_factor": 25.6, "classical_barrier_to_nonradiative_capture_eV": 0.09, "emission_peak_if_radiative_eV": 0.31, "emission_width_at_300_K_eV": 0.28}}, "structure": {"cell": {"a": 4.312, "c": 26.659}, "sites": [["In", "3a", 0, 0, 0], ["In", "3a", 0, 0, 0.1042], ["Te", "3a", 0, 0, 0.2816], ["Te", "3a", 0, 0, 0.4894]], "relaxed_in": "r²SCAN+rVV10", "starting_structure": "a calculated one from the Open Quantum Materials Database"}, "ground_state": {"method": "r²SCAN+rVV10", "program": "our DFT code", "energy_above_hull_meV_per_atom": 0, "magnetic_order": "none"}, "notes_on_the_results": {"notes": ["Aligned by the mean electrostatic potential, HSE06's valence-band top lies 0.15 eV below r²SCAN+rVV10's, and its conduction-band bottom 0.16 eV above r²SCAN+rVV10's, whose gap is 0.70 eV with the supercell's settings. These values leave out spin–orbit coupling, which narrows the ground state's gap by 0.10 eV. Unless it is said below, a deep level stays put while those edges move, so its depth changes by that edge's shift.", "The level (+1/−1) takes more than one electron at once (negative U), and there the charge 0 lies 0.17 eV higher.", "At a charge of +1, it has 2 In at 2.25 Å, where Te had 3 In at 2.85 Å (of which 1 In is now 3.19 Å away), and lies 1.2 Å off the site. At a charge of −1, it has 2 In at 2.15 to 2.25 Å, where Te had 3 In at 2.85 Å (of which 1 In is now 3.30 Å away), and lies 1.3 Å off the site, and 2 In atoms have moved 0.6 to 0.7 Å towards the defect's site.", "At a charge of −3 it or the atoms near it can rearrange, but the best such structure that was found misses being stable by 0.44 eV where it comes nearest: it has 2 In at 2.19 to 2.32 Å, where Te had 3 In at 2.85 Å (of which 1 In is now 3.47 Å away), and lies 1.5 Å off the site, and 2 In atoms have moved 0.8 to 0.9 Å towards the defect's site.", "At a charge of +1 the defect can capture an electron from the conduction-band bottom, which frees 0.59 eV. The atoms then move, by 6.3 amu^½ Å in mass-weighted distance, and give 0.28 eV to phonons, so the emission peaks at 0.31 eV. Of that relaxation, 0.03 eV is the correction for the cell's size, mostly for the ions' polarisation beyond it. The motion and its forces are only those within the cell. By the forces that set off that motion, the phonons' mean energy is 11 meV, and so the Huang–Rhys factor is 26. That makes the band 0.13 eV wide at half its height in the cold, and 0.28 eV at 300 K. The two states' parabolas cross 0.09 eV up, which is the classical barrier to capture without light. Any error in HSE06's gap passes into these energies. This capture is at the level (+1/0), 0.43 eV above the valence-band top and 0.59 eV below the conduction-band bottom. That isn't among the levels above, since the state at a charge of 0 misses being stable by 0.17 eV where it comes nearest. In that state, with one unpaired electron and 39% of the atoms' spin on three In, it has 3 In at 2.31 to 2.37 Å, where Te had 3 In at 2.85 Å, and lies 0.9 Å off the site. Stiff modes rule the phonons' mean energy, so the Huang–Rhys factor is a lower bound. In our tests in GaN, this method's emission peaks were 0.15 to 0.9 eV too low.", "The size correction reaches 1.7 eV, so the energy at a charge of −3 is less sure. Only the nearest neighbours are listed, so longer bonds may be left out."], "on_the_method": {"known_error": "Twenty donors' levels were 0.15 eV from measured ones on average, but the seven deeper than 0.1 eV were 0.4 off and the worst 1.4; formation energies were 0.5 eV off for Schottky and Frenkel pairs, nearly all in halides, and a like calculation of neutral oxygen vacancies was 0.8 eV off."}}, "run_times": {"this_property": ["Our DFT code, r²SCAN single point, 2 runs (4 atoms): 6 s (81 k-points) and 9 s (338 k-points) on 4 vCPUs (AMD EPYC).", "Our DFT code, r²SCAN single point with band energies, 2 runs (4 atoms, 196 k-points): 8 s (bands at 9 k-points) and 13 s (bands at 88 k-points) on 4 vCPUs (AMD EPYC).", "Our DFT code, HSE06 single point with band energies (4 atoms, 100 k-points, bands at 2 k-points): 32 s on 16 vCPUs (AMD EPYC).", "Our DFT code, r²SCAN single point with band energies (4 atoms, 196 k-points, bands at 4 k-points): 9 s on 4 vCPUs (Intel Xeon).", "Our DFT code, r²SCAN DFPT Γ-point phonons, permittivity and Born charges with their ground state (4 atoms, 338 k-points, further k-points of its own for the field's response): 52 s on 16 vCPUs (AMD EPYC).", "pydefect, finite-size charge corrections, 22 runs: 2 to 4 s each on 4 vCPUs, summing to 59 s.", "Its runs, timed or not, include those on the perfect crystal, and any on an element, but not those behind its hull of competing phases."]}}